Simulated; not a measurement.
{"formula": "Mn3Cr3V2O16", "space_group": "P1", "property": "relaxed structure and formation energy", "method": {"name": "r²SCAN+U (U = 1.7 eV on Mn, 1 eV on Cr and 1 eV on V)", "program": "dft", "known_error": "On oxides and halides with a U in our tests, it missed measured formation enthalpies by 0.03 eV per atom and volumes by 1% on average. Its competing phases and elements may have used any of our builds. Put on one zero, their energies agreed within 0.13 meV per atom in nine of ten, but about one magnetic run in fifty ended in another state."}, "notes": ["A learned potential took the relaxation's first steps, and DFT finished it. No distortion of lower symmetry was looked for, except any that an order of spins or orbitals brings, so the crystal may be unstable against one.", "The hull is built from a list of measured and predicted phases of these elements, in the same method. Most of those were relaxed by a learned potential and then loosely by DFT, which in a few left the potential's cell as it was.", "The energies of the metals with a U, and of O₂, F₂ and Cl₂, each have a shift that is fitted to measured formation enthalpies.", "A label such as Mn1 counts that element's sites, in the structure's order.", "The formation energy is relative to Mn's fitted energy, Cr's fitted energy, V's fitted energy and O₂'s fitted energy.", "Our list of phases has no other structure of this formula, so none was compared.", "In our tests on oxides, the gap in r²SCAN with a U missed measured ones by 0.5 eV on average, and was about as often too wide as too narrow.", "r²SCAN+U can choose the wrong magnetic order, or give one to a crystal that really has none."], "caution": "Some of these results are doubtful; see the notes after them.", "values": {"formation_energy_eV_per_atom": -2.033, "energy_above_hull_meV_per_atom": 99, "band_gap_eV": 0.59, "gap_is_direct": false, "least_direct_gap_eV": 0.69, "density_g_per_cm3": 4.48, "volume_Å3_per_atom": 10.48, "magnetic_order": "ferromagnetic", "kind_of_order_is_decided_in_this_method": true, "net_moment_μB_per_formula_unit": 17.0, "dimensions_of_bonding": 3, "is_polar": true, "nearest_neighbours_Å": {"V–O": 1.73, "Cr–O": 1.79, "Mn–O": 1.84}, "neighbours": {"Mn1, Mn2 and Mn3": "6 O at 1.84 to 2.02 Å [MnO₆ octahedron, angles 80 to 101°]", "Cr1": "6 O at 1.79 to 2.12 Å [CrO₆ octahedron, uneven bonds, angles 80 to 105°]", "Cr2 and Cr3": "6 O at 1.93 to 2.02 Å [CrO₆ octahedron, angles 80 to 101°]", "V1 and V2": "6 O at 1.73 to 2.09 Å [VO₆ octahedron, uneven bonds, angles 74 to 102°]", "O1": "1 V at 1.79 Å and 2 Mn at 2.01 Å", "O2, O4, O5 and O11": "1 V at 1.78 to 1.99 Å, 1 Mn at 1.86 to 2.00 Å and 1 Cr at 1.95 to 2.04 Å", "O3 and O15": "1 Mn at 1.87 to 1.90 Å and 2 Cr at 1.82 to 1.95 Å", "O6": "2 Cr at 1.79 and 1.94 Å and 1 V at 2.05 Å", "O7, O13 and O16": "1 Mn at 1.84 to 1.87 Å, 1 Cr at 1.91 to 1.94 Å and 1 V at 2.00 to 2.04 Å", "O8": "2 Mn at 1.87 and 1.88 Å (97° apart) and 1 V at 2.09 Å", "O9": "1 V at 1.76 Å, 1 Cr at 2.02 Å and 1 Mn at 2.02 Å", "O10 and O14": "2 Mn at 1.88 to 1.89 Å and 1 Cr at 1.95 Å", "O12": "1 V at 1.73 Å and 2 Cr at 2.00 and 2.12 Å"}, "shortest_distances_of_other_pairs_Å": {"Cr–Cr": 2.78, "Mn–Mn": 2.81, "Mn–Cr": 2.81, "Cr–V": 2.98, "Mn–V": 2.98}, "lowest_mixture_of_other_formulas": [{"formula": "CrVO4", "space_group": "Cmcm", "share_of_atoms": 0.5, "formation_energy_eV_per_atom": -2.367, "structure_is_from": "the Materials Project"}, {"formula": "MnO2", "space_group": "P4_2/mnm", "share_of_atoms": 0.375, "formation_energy_eV_per_atom": -1.836, "structure_is_from": "the Materials Project"}, {"formula": "CrO2", "space_group": "P4_2/mnm", "share_of_atoms": 0.125, "formation_energy_eV_per_atom": -2.077, "structure_is_from": "the Materials Project"}], "energy_above_that_mixture_meV_per_atom": 99}, "structure": {"cell": {"a": 5.753, "b": 5.76, "c": 8.729, "alpha": 89.15, "beta": 89.69, "gamma": 60.43}, "sites": [["Mn", "1a", 0, 0, 0], ["Mn", "1a", 0.1724, 0.1834, 0.5055], ["Mn", "1a", 0.6616, 0.1825, 0.5049], ["Cr", "1a", 0.0135, 0.505, 0.0155], ["Cr", "1a", 0.4909, 0.5141, 0.9985], ["Cr", "1a", 0.6622, 0.6924, 0.5028], ["V", "1a", 0.1661, 0.6904, 0.2945], ["V", "1a", 0.5014, 0.0072, 0.7931], ["O", "1a", 0.0049, 0.0076, 0.3866], ["O", "1a", 0.0087, 0.5279, 0.3871], ["O", "1a", 0.1493, 0.6821, 0.8907], ["O", "1a", 0.1859, 0.1667, 0.888], ["O", "1a", 0.3003, 0.8273, 0.1258], ["O", "1a", 0.3029, 0.3942, 0.1348], ["O", "1a", 0.3478, 0.8825, 0.6303], ["O", "1a", 0.3535, 0.3101, 0.6263], ["O", "1a", 0.4815, 0.5282, 0.3841], ["O", "1a", 0.4916, 0.033, 0.3923], ["O", "1a", 0.6579, 0.1695, 0.8855], ["O", "1a", 0.6581, 0.6973, 0.8836], ["O", "1a", 0.7834, 0.8832, 0.6294], ["O", "1a", 0.8358, 0.3433, 0.6035], ["O", "1a", 0.8378, 0.34, 0.0945], ["O", "1a", 0.8757, 0.8253, 0.1307]], "relaxed_in": "r²SCAN+U (U = 1.7 eV on Mn, 1 eV on Cr and 1 eV on V)", "before_relaxation": {"source": "a calculated one from the Alexandria database", "space_group": "P1", "cell": {"a": 5.874, "b": 5.879, "c": 8.863, "alpha": 89.18, "beta": 89.84, "gamma": 60.42}, "sites": [["Mn", "1a", 0, 0, 0], ["Mn", "1a", 0.1711, 0.1796, 0.5045], ["Mn", "1a", 0.6626, 0.1788, 0.5037], ["Cr", "1a", 0.0114, 0.5042, 0.014], ["Cr", "1a", 0.4912, 0.5131, 0.9986], ["Cr", "1a", 0.662, 0.6887, 0.5036], ["V", "1a", 0.1657, 0.6854, 0.293], ["V", "1a", 0.5015, 0.0069, 0.7921], ["O", "1a", 0.0049, 0.0026, 0.3881], ["O", "1a", 0.0084, 0.5247, 0.3884], ["O", "1a", 0.1486, 0.6815, 0.8918], ["O", "1a", 0.1866, 0.166, 0.8895], ["O", "1a", 0.299, 0.8253, 0.1284], ["O", "1a", 0.3007, 0.395, 0.1359], ["O", "1a", 0.3487, 0.8797, 0.6325], ["O", "1a", 0.3553, 0.3034, 0.628], ["O", "1a", 0.4809, 0.5244, 0.3853], ["O", "1a", 0.4914, 0.0286, 0.3931], ["O", "1a", 0.6578, 0.1682, 0.8864], ["O", "1a", 0.6603, 0.6956, 0.8849], ["O", "1a", 0.7823, 0.8806, 0.6317], ["O", "1a", 0.8362, 0.3394, 0.6028], ["O", "1a", 0.84, 0.3373, 0.0951], ["O", "1a", 0.8773, 0.8225, 0.1321]]}}, "notes_on_the_results": {"notes": ["Through its 6 O, Mn1 shares edges with 4 Cr and 1 V, and corners with 2 V. Through their 6 O, Mn2 and Mn3 each share edges with 2 Mn, 2 Cr and 1 V, and corners with 2 V. Through their 6 O, Cr1 and Cr2 each share edges with 2 Mn, 2 Cr and 1 V, and corners with 2 V. Through its 6 O, Cr3 shares edges with 4 Mn and 1 V, and corners with 2 V. Through its 6 O, V1 shares edges with 1 Mn and 2 Cr, and corners with 4 Mn and 2 Cr. Through its 6 O, V2 shares edges with 2 Mn and 1 Cr, and corners with 2 Mn and 4 Cr.", "Occupations of the d shells' natural orbitals, out of 1 for each spin, with U = 1 eV on Cr and 1.7 eV on Mn and 1 eV on V: Mn1, majority 0.99 × 3, 0.55, 0.52 and minority 0.31, 0.30, 0.13, 0.10 × 2; Mn2, majority 0.99 × 3, 0.55, 0.51 and minority 0.32, 0.29, 0.13, 0.10 × 2; Mn3, majority 0.99 × 3, 0.55, 0.51 and minority 0.32, 0.29, 0.13, 0.10 × 2; Cr1, majority 0.97, 0.96, 0.47, 0.42, 0.37 and minority 0.32, 0.30, 0.20, 0.12, 0.11. Other sites are left out.", "The electrons with a U may settle in several states, and this is the lowest that a search found in this cell.", "The band gap is indirect, from the zone-boundary point k = (0.5, 0, −0.5) to the zone-boundary point k = (0, 0, 0.5). Both edges of the gap belong to the majority spin. The least direct gap within one spin lies at a point near k = (0, 0.37, −0.09). Here k is in the reciprocal axes of the conventional cell."]}, "run_times": {"relaxation_and_ground_state": ["The learned potential PET-OMat, first guess at the structure, which DFT may not use (24 atoms): 18 s on 4 vCPUs (AMD EPYC).", "r²SCAN+U single point, 58 runs: from 12 s (24 atoms, 32 k-points, spin-polarised, light settings) to 1.7 min (48 atoms, 98 k-points, spin-polarised) on 16 vCPUs (AMD EPYC), summing to 32 min.", "r²SCAN+U search for the lowest filling of the orbitals, 2 runs (24 atoms, 12 k-points, spin-polarised, light settings): 35 s to 2.1 min each on 4 vCPUs (AMD EPYC).", "r²SCAN+U relaxation, 5 runs (spin-polarised): from 80 s (24 atoms, 196 k-points, 2 steps) to 5.2 min (48 atoms, 98 k-points, 7 steps) on 16 vCPUs (AMD EPYC), summing to 13 min.", "r²SCAN+U single point with band energies, 2 runs (24 atoms, 196 k-points, spin-polarised): 85 s (bands at 95 k-points) and 2.3 min (bands at 268 k-points) on 16 vCPUs (AMD EPYC).", "Together these used 13 vCPU-hours."]}}